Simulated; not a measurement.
{"formula": "VPtB", "space_group": "Cmcm", "property": "electric field gradients and quadrupole couplings", "method": {"name": "r²SCAN", "program": "dft", "known_error": "These runs use's own PAW data, which differ from the ground state's."}, "notes": ["The gradients are for atoms at rest. Vzz is the tensor's principal value of largest size. A coupling is the size of eQVzz/h, for the isotope's tabulated quadrupole moment Q (Stone, IAEA, INDC(NDS)-0833, 2021).", "Spin–orbit coupling is left out, which can move the gradients at and beside Pt. In our tests it moved some heavy elements' by next to nothing, and Bi's in Bi₂Se₃ by over half.", "We haven't compared a gradient at Pt with measurement, so the known error doesn't cover it."], "caution": "Some of these results are doubtful; see the notes after them.", "structure": {"cell": {"a": 3.122, "b": 14.714, "c": 2.924}, "sites": [["V", "4c", 0, 0.0786, 0.25], ["Pt", "4c", 0, 0.3146, 0.25], ["B", "4c", 0, 0.4693, 0.25]], "relaxed_in": "r²SCAN", "starting_structure": "a calculated one, made by putting other elements into a structure from the Materials Project or the Crystallography Open Database and relaxing it with the learned potential PET-OMat"}, "values": {"sites": {"V": {"Vzz_1e21_V_per_m2": 1.72, "asymmetry": 0.07, "isotope": "51V", "quadrupole_coupling_size_MHz": 2.16, "highest_NQR_line_MHz": 0.464}, "Pt": {"Vzz_1e21_V_per_m2": -9.99, "asymmetry": 0.05, "Vzz_axis": "along b (towards a neighbouring B)"}, "B": {"Vzz_1e21_V_per_m2": -0.28, "asymmetry": 0.87, "isotope": "11B", "quadrupole_coupling_size_MHz": 0.276, "highest_NQR_line_MHz": 0.155}}}, "ground_state": {"method": "r²SCAN", "program": "dft", "energy_above_hull_meV_per_atom": 38, "magnetic_order": "none"}, "notes_on_the_results": {"notes": ["By Löwdin's projections in the DFT code, Pt's d orbitals hold 8.92 electrons, and dxy + dx²−y² − (dxz + dyz)/2 − dz² is +0.07, with z along the axis of Vzz. These counts move charge from anions to cations, so they compare only between sites with like neighbours, and to about 0.03 electron. A positive imbalance makes Vzz more positive, but uneven p orbitals, which aren't counted, often outweigh it.", "The gradient at Pt is what is left of large parts that cancel.", "At V and B, a coarser mesh of k-points may change the gradient by up to a quarter, or by 0.04 × 10²¹ V/m² where it is small.", "Where the asymmetry is near 1, Vzz's sign and axis say little."]}, "run_times": {"this_property": ["r²SCAN single point with electric field gradients (6 atoms, 6,080 k-points): 59 s on 4 vCPUs (Intel Xeon).", "r²SCAN single point with electric field gradients on a coarser k-mesh as a check (6 atoms, 2,700 k-points): 26 s on 4 vCPUs (Intel Xeon).", "r²SCAN single point (6 atoms, 1,280 k-points): 19 s on 4 vCPUs (AMD EPYC).", "Together these used 6.9 vCPU-minutes."]}}